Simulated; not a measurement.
{"formula": "CuCdCl4·4H2O", "space_group": "P-1", "property": "orbital make-up of the electronic states", "method": {"name": "r²SCAN+U+rVV10 (U = 3 eV on Cu), with Löwdin's projections of the states", "program": "our DFT code", "known_error": "In our tests on eleven compounds of Cr to Ni, VASP's U, which acts on other orbitals than our DFT code's, gave the d states 1 to 9 points more of the valence edge, in one made the lowest empty state another band's, and moved the d states' centre up by up to 0.4 eV and the anion's p down by up to 0.6 in the five where those were compared, while another choice of orbitals often changes a share by 10 to 60% of itself."}, "notes": ["Our DFT code projects the states on free atoms' orbitals, made orthogonal by Löwdin's method, and our own script averages over energy, so counts and shares are approximate.", "A shell's centre is the mean energy of the middle 80% of its filled states, over all its element's atoms, and its marks are the means around their 10% and 90% points. Its count includes its share of the bonds, so a formally empty shell has one too.", "What a shell has below the lowest energy that is counted, as in the 2s bands of N, O and F, is left out, so its count can be short.", "In our tests against measurement (in arXiv:1505.05245 and arXiv:2007.11150), r²SCAN put the d states of Zn and Cd 1.6 to 3.2 eV too high.", "Energies are from the valence-band top, and states are counted down to −12 eV, or −17 for Cd 4d. A shell may have gaps between its marks, so its centre is a mean and needn't be a level. Weight in a distant band can pull a mark far out, and the centre too.", "The U lowers the filled states of the shell that it acts on and raises the empty ones, so these figures depend on its size.", "The shares of the highest filled and the lowest empty state are means over any states that are degenerate with them. Those within 0.3 eV can differ, since a flatter band nearby can outweigh that state.", "The rest of the states lies in shells that aren't named, such as most elements' outer s, or in no orbital, as between the atoms. Most metals' empty p shells aren't projected on, so their neighbours' counts and shares take in part of that weight.", "The remaining notes are on the crystal's structure and ground state.", "In our tests on ten oxides and oxychlorides of divalent Cu, the gap in r²SCAN with a U missed measured ones by 0.4 eV on average, and was from 1.0 too narrow to 0.4 too wide.", "r²SCAN+U+rVV10 can choose the wrong magnetic order, or give one to a crystal that really has none."], "caution": "The crystal's structure or ground state is in some doubt; see the notes after the results.", "structure": {"cell": {"a": 3.854, "b": 6.957, "c": 8.572, "alpha": 88.07, "beta": 83.41, "gamma": 74.74}, "sites": [["Cu", "1a", 0, 0, 0], ["Cd", "1f", 0.5, 0, 0.5], ["O", "2i", 0.1294, 0.7186, 0.9548], ["O", "2i", 0.2676, 0.4943, 0.2092], ["H", "2i", 0.1091, 0.4101, 0.245], ["H", "2i", 0.1539, 0.64, 0.0538], ["H", "2i", 0.3546, 0.6635, 0.8853], ["H", "2i", 0.278, 0.5692, 0.302], ["Cl", "2i", 0.1276, 0.7371, 0.5304], ["Cl", "2i", 0.4378, 0.0601, 0.8066]], "relaxed_in": "r²SCAN+U+rVV10 (U = 3 eV on Cu)", "starting_structure": "a measured one from the Crystallography Open Database"}, "values": {"filled_shells": {"Cu 3d": {"electrons_per_atom": 9.2, "centre_eV": -3.3, "lower_mark_eV": -5.0, "upper_mark_eV": -1.5}, "Cd 4d": {"electrons_per_atom": 10.0, "centre_eV": -6.53, "lower_mark_eV": -6.7, "upper_mark_eV": -6.0}, "O 2p": {"electrons_per_atom": 5.0, "centre_eV": -4.43, "lower_mark_eV": -7.7, "upper_mark_eV": -1.6}, "H 1s": {"electrons_per_atom": 0.4, "centre_eV": -7.18, "lower_mark_eV": -7.9, "upper_mark_eV": -4.0}, "Cl 3p": {"electrons_per_atom": 5.6, "centre_eV": -1.44, "lower_mark_eV": -3.5, "upper_mark_eV": -0.4}}, "shares_within_0.3_eV_of_the_valence_band_top_percent": {"Cl 3p": 77, "Cu 3d": 13, "O 2p": 6, "Cd 4d": 2, "the rest": 1}, "shares_within_0.3_eV_of_the_conduction_band_bottom_percent": {"Cu 3d": 64, "Cl 3p": 19, "O 2p": 12, "the rest": 5}, "shares_of_the_highest_filled_state_percent": {"Cl 3p": 79, "Cu 3d": 14, "Cd 4d": 4, "O 2p": 2, "the rest": 1}, "shares_of_the_lowest_empty_state_percent": {"Cu 3d": 65, "Cl 3p": 18, "O 2p": 10, "H 1s": 1, "the rest": 5}, "other_spins_edge_below_the_valence_band_top_eV": 0.03, "other_spins_edge_above_the_conduction_band_bottom_eV": 2.23, "top_and_bottom_have_opposite_spins": false}, "ground_state": {"method": "r²SCAN+U+rVV10", "program": "our DFT code", "energy_above_hull_meV_per_atom": 0, "magnetic_order": "ferromagnetic", "kind_of_order_is_decided_in_this_method": false}, "notes_on_the_results": {"notes": ["The remaining notes are on the crystal's structure and ground state.", "The magnetic order is undecided, since the lowest states are too close to rank with confidence.", "The gap depends on the order: in r²SCAN+U+rVV10 and on the same k-points, another state, with opposed spins and no net moment, has a gap that is 0.07 eV wider.", "The electrons with a U may settle in several states, and this is the lowest that a search found in this cell."]}, "run_times": {"this_property": ["Our DFT code, r²SCAN+U+rVV10 single point with density of states (18 atoms, 84 k-points, 945-point k-mesh for the density of states, spin-polarised): 76 s on 16 vCPUs (AMD EPYC)."]}}